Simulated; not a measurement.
{"formula": "C11H12ClNO4", "space_group": "P-1", "property": "refractive index and optical absorption", "method": {"name": "r²SCAN+rVV10 by independent particles, moved to HSE06's gap, without excitons, local fields, phonons or spin–orbit coupling", "program": "dft", "known_error": "In our tests on three crystals of molecules or rare-gas atoms the refractive index was 6 to 9% too high, partly because their relaxed cells are denser than the measured ones."}, "notes": ["Local fields, which are strong in a molecule or a molecular ion, would lower the index most along its bonds, and can halve the birefringence, though they hardly changed a carbonate's.", "The onsets rest on HSE06's gap, which is too narrow in such crystals, and leave out excitons, which lower a real edge and so take back much of that error, or reverse it. In our two tests, that gap lay 0.3 and 0.4 eV above the measured edge of absorption.", "Coordinates of k are in the reciprocal axes of the conventional cell.", "The remaining notes are on the crystal's structure and ground state.", "In a crystal of molecules, the gap in r²SCAN+rVV10 was typically 35 to 45% narrower than by G₀W₀ in our tests."], "structure": {"cell": {"a": 6.962, "b": 9.346, "c": 9.554, "alpha": 95.98, "beta": 110.75, "gamma": 107.89}, "sites": [["C", "2i", 0.0174, 0.2004, 0.2618], ["C", "2i", 0.092, 0.3172, 0.1906], ["C", "2i", 0.1058, 0.9637, 0.8233], ["C", "2i", 0.1753, 0.3872, 0.4988], ["C", "2i", 0.2042, 0.4682, 0.2728], ["C", "2i", 0.2136, 0.419, 0.6568], ["C", "2i", 0.251, 0.5079, 0.4313], ["C", "2i", 0.3239, 0.5724, 0.7429], ["C", "2i", 0.3452, 0.6054, 0.9023], ["C", "2i", 0.3661, 0.6614, 0.5225], ["C", "2i", 0.3999, 0.6923, 0.6742], ["H", "2i", 0.0107, 0.8463, 0.5406], ["H", "2i", 0.0108, 0.9874, 0.1591], ["H", "2i", 0.053, 0.2851, 0.0687], ["H", "2i", 0.1659, 0.3483, 0.8216], ["H", "2i", 0.1855, 0.0324, 0.7602], ["H", "2i", 0.2274, 0.9718, 0.9368], ["H", "2i", 0.2294, 0.9343, 0.4128], ["H", "2i", 0.2562, 0.5587, 0.2168], ["H", "2i", 0.3573, 0.0257, 0.5846], ["H", "2i", 0.4226, 0.7524, 0.4686], ["H", "2i", 0.4219, 0.775, 0.07], ["H", "2i", 0.4845, 0.8103, 0.7439], ["O", "2i", 0.1377, 0.3012, 0.7139], ["O", "2i", 0.2103, 0.9826, 0.4997], ["O", "2i", 0.2678, 0.5036, 0.9615], ["O", "2i", 0.4476, 0.7527, 0.9745], ["N", "2i", 0.0596, 0.2393, 0.4107], ["Cl", "2i", 0.3305, 0.87, 0.22]], "relaxed_in": "r²SCAN+rVV10", "starting_structure": "a measured one from the Crystallography Open Database"}, "values": {"refractive_index_at_long_wavelengths": 1.83, "electronic_permittivity": 3.35, "refractive_index_at_589_nm": 1.91, "refractive_index_at_589_nm_by_polarisation": {"at 21° from a": 1.56, "at 44° from b": 1.95, "at 42° from c": 2.18}, "birefringence_at_long_wavelengths": 0.509, "birefringence_at_589_nm": 0.617, "abbe_number": 12, "onset_of_direct_absorption_at_1_per_μm_eV": 3.22, "onset_above_band_gap_eV": 0.02, "onset_of_direct_absorption_at_10_per_μm_eV": 3.29, "direct_absorption_at_589_nm_per_μm": 0, "efficiency_of_an_ideal_solar_cell_0.5_μm_thick_by_direct_absorption_percent": 2.5}, "ground_state": {"method": "r²SCAN+rVV10", "program": "dft", "energy_above_hull_meV_per_atom": 160, "magnetic_order": "none"}, "notes_on_the_results": {"notes": ["Every transition is moved up by 0.71 eV, which makes the least direct gap 3.22 eV, as in HSE06. That is also its band gap, to within 0.02 eV.", "The transition across r²SCAN+rVV10's least direct gap, at a point near k = (−0.33, 0.2, 0.05), is weak: its Kane energy 2|p|²/m is 0.17 eV, as a mean over polarisations. The first transition at that point whose mean Kane energy is 1 eV or more lies 1.17 eV higher. But absorption is strong just above that gap, so the transition across the least direct gap doesn't describe the edge.", "Some polarisation reaches 1 per μm at 3.22 eV, and at 3.44 eV all of them do, a spread of 0.22 eV. The first polarisation lies at 19° from b and the last at 15° from a, 85° apart.", "Up to 10 eV, the mean ε₂, smoothed by 0.1 eV, has 5 peaks, of which the lowest in energy and the most prominent are 1.3 at 3.6 eV, 6.5 at 4.4 eV, 2.1 at 5.7 eV and 1.7 at 8.0 eV."]}, "run_times": {"this_property": ["HSE06 single point with band energies (58 atoms, 18 k-points, bands at 8 k-points): 74 s on 32 vCPUs (Intel Xeon).", "r²SCAN+rVV10 single point with independent-particle optics (58 atoms, 36 k-points, 227 bands, k·p interpolation between the k-points): 86 s on 16 vCPUs (Intel Xeon).", "r²SCAN+rVV10 single point with independent-particle optics (58 atoms, 36 k-points, 1 k-point for the optics, 80 empty bands): 54 s on 16 vCPUs (Intel Xeon).", "Together these used 77 vCPU-minutes."]}}